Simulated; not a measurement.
{"property": "binding of a point defect to a dislocation", "host": "InP", "host_structure": "zinc-blende", "dislocation": "Lomer edge dislocation", "burgers_vector": "1/2⟨110⟩, 4.18 Å long", "line": "⟨110⟩", "glide_plane": "{001}", "core": "In core", "form": "5/7 ring (rings as seen along the line)", "defect": "B in place of In", "series": ["Substitutes for In, and its vacancy, at the Lomer edge dislocation (In core) in InP, by defect", "B in place of In at the dislocations of InP, by dislocation"], "definition": "The defect's energy in the perfect crystal less that at its best place found at the core, each over the same cell without it, so that a positive value means attraction. The defect is defined by the atoms added and removed, and may take any shape. The main value has the Fermi level at the middle of each method's own gap, and on each side the charge that HSE06 makes stable there, among those found. The cores' own bands keep their filling.", "cell": "A periodic cell of 560 atoms, 16.7 Å long along the line, has two straight dislocations of opposite sign. Each lies 21 Å from the nearest other, and the cell was strained to cancel its mean stress, except along the line. The two cores are chemically unlike, and can carry opposite charges, which shifts each one's electrostatic potential. One dislocation takes the defect.", "method": "Plane-wave PAW DFT in our DFT code, at 0 K, with no vibrations or spin–orbit coupling. Every run has a cutoff of 330 eV (the middle of its fade, and below the program's default for many elements) and Gaussian smearing of 0.01 eV. r²SCAN relaxed the structures, at its own lattice. The values in HSE06 and a dielectric-dependent r²SCAN hybrid (10.3% exact exchange, which is 1/ε∞ in r²SCAN) are single points on those. Each supercell's energy follows our DFT code's search for lower electronic states, magnetic ones included. The reference is a perfect supercell of 576 atoms with the same length along the line. Forces are under 0.02 eV/Å, at the k-point (¼, ¼, ¼). Charged cells have Kumagai and Oba's correction, with r²SCAN's static permittivity (a mean of 12.7), and the two cells are aligned by the potential at the atoms farthest from the cores. A charge counts only where our own test finds its carriers bound to the defect, and not spread through the cell or along a core. A carrier that only a hybrid's own relaxation would trap is missed.", "search": "At the core the learned potential PET-MAD made 54 relaxations, from unlike sites and from random leaps. At each charge of the main search another learned potential relaxed 31 starts. DFT relaxed 19 structures: the lowest of those and some sites picked for their strain or bonding, and at other charges its own lowest and some with a bond opened. The perfect crystal was searched likewise, with 4 in DFT.", "known_errors": "This kind of calculation missed its small check against measurements. In Si, r²SCAN binds neutral O 44% and neutral B 90% more strongly than measured, and neutral Au 53% more weakly, though measurements average over sites. A weaker check of sites, mostly against images of nitride alloys, passed with 9 of 10: in eight cases in GaN, AlN and diamond (four from one experiment) r²SCAN puts the solute on the observed side of the core, as its size alone would, and in GaN it picks the dislocation that gathers more Al, but not the one that gathers more Mg. Binding energies in other hosts, and the charge levels, are unchecked. In 15 repeats, a cell with 1.8 times the atoms changed r²SCAN's binding by 0.025 eV (3%) on average, and by up to 0.08 eV (20%) for a charged dopant in GaAs. In 5, a longer line changed it by 0.016 eV (1%) on average. In 29 random cases, two searches from different seeds, one twice as wide and neither with exchanges of atoms, gave main values within 0.05 eV in 25. For a vacancy and an interstitial in SiC they differed by 0.6 and 0.7 eV (19 and 66%). In 6 cases the energy at some charge differed by over 0.1 eV, so the other charges and the levels are less sure. On 67 bindings in 14 semiconductors, r²SCAN in VASP differed by 0.024 eV (2%) on average, and at most by 0.18 eV (43%), for Cu in InP. That leaves out five in which VASP ended in another spin state, and those in which it gave no value. In 58 tests of r²SCAN, PBEsol and RPBE on small cells, these settings gave forces within 0.5% of those at 600 eV with the default cores.", "doubts": ["A charged defect's binding here includes the electrostatic potential of a charged line, which depends on the distance to the other core, and in a real crystal on its screening.", "Some of these results are doubtful; see the notes after them."], "charge": {"at_the_core": 1, "in_the_perfect_crystal": 0}, "binding_energy_eV": {"r²SCAN": 1.43, "HSE06": 1.58, "dielectric-dependent r²SCAN hybrid": 1.5}, "agreement": "All find attraction. They span 0.15 eV, or 10% of their mean size.", "by_charge": {"+3": {"r²SCAN at the core": "4 P at 2.00–2.05 Å, 1.0 μB, but not stable while the clean core is neutral, so the core itself may hold these carriers", "r²SCAN in the perfect crystal": "not calculated"}, "+2": {"r²SCAN at the core": "4 P at 2.00–2.05 Å, 0.0 μB, but not stable while the clean core is neutral, so the core itself may hold these carriers", "r²SCAN in the perfect crystal": "leaves holes in a band"}, "+1": {"r²SCAN at the core": "4 P at 1.99–2.05 Å, 1.0 μB", "r²SCAN in the perfect crystal": "not calculated"}, "0": {"r²SCAN at the core": "4 P at 2.00–2.05 Å, 0.0 μB", "r²SCAN in the perfect crystal": "4 P at 2.09 Å, 0.0 μB", "binding_eV": {"r²SCAN": 1.47, "HSE06": 1.55}}, "−2": {"r²SCAN at the core": "leaves electrons in a band", "r²SCAN in the perfect crystal": "leaves electrons in a band"}}, "charge_levels": {"about": "Transitions between the charges that count, in eV above the perfect crystal's valence edge, so with no shallow, hydrogen-like ones. HSE06 has only the charges that r²SCAN makes stable, or nearly so, in or near its gap, at the core or in the crystal. The core's are given only within the window in which the clean core stays neutral, as judged by the clean array's bands and by opening a bond to trap two carriers.", "r²SCAN": {"crystal's_gap": 1.03, "in_the_perfect_crystal": "none found", "window": [0.37, 0.61], "at_the_core": {"+1/0": 0.48}, "binding_eV_with_the_Fermi_level_at_the_window's_ends": [1.58, 1.47]}, "HSE06": {"crystal's_gap": 1.36, "in_the_perfect_crystal": "none found", "window": [0.59, 0.91], "at_the_core": {"+1/0": 0.71}, "binding_eV_with_the_Fermi_level_at_the_window's_ends": [1.67, 1.55]}}, "by_place": {"about": "r²SCAN's binding at each unlike place that it relaxed, with the charge 0 there and in the perfect crystal. It leaves out 1 where the defect didn't hold that charge or the other dislocation changed, which may be lower. ", "columns": ["x from the core's middle (Å)", "y", "the clean site's volume (% over the crystal's)", "nearest atoms", "binding (eV)"], "rows": [[0.0, -4.9, -9.2, "4 P at 2.00–2.05 Å", 1.47], [-1.5, -2.2, 5.7, "3 P + 1 In at 2.01–2.42 Å", 0.88], [10.5, 7.4, -0.2, "4 P at 2.04–2.11 Å", 0.06, "between the dislocations"], [0.0, 4.1, 9.9, "4 P at 2.14–2.18 Å", -1.31]]}, "structures_in_r²SCAN": {"about": "Of the main states. Atoms are given in Å from the guest, with z along the line, and at the core y normal to {001}. The crystal's nearest neighbours are 2.56 Å apart. A Löwdin charge depends on its basis, and suits only a comparison of the two places.", "clean_core": {"period_ang": 4.18, "in_8.35_ang_of_line": {"rings_of_3_4_5_or_7_atoms": {"5": 4, "7": 4}, "atoms_without_their_four_usual_neighbours": {"In bonded to 1 In and 3 P": 4}}, "shortest_and_longest_bonds_ang": {"In–P": [2.47, 2.79], "In–In": [2.74, 2.74]}, "least_and_greatest_bond_angle_deg": [99, 133]}, "at_the_core": {"ang_from_the_core's_middle": 4.9, "side": "the extra half-plane's (compressed)", "clean_site's_Voronoi_volume_percent_over_the_crystal's": -9.2, "clean_site's_neighbours": {"P": 4}, "electron's_potential_energy_at_the_clean_site_over_the_far_atoms'_eV": 0.72, "nearest_atoms": "4 P at 1.99–2.05 Å", "ang_off_its_site": 0.02, "host_atoms_that_moved_over_0.3_bonds": 0, "Lowdin_charge_e": -0.41, "moment_added_to_the_cell_muB": 1.0, "charge_correction_eV": 0.06, "atoms": ["B 0.00 0.00 0.00", "P 1.59 1.20 -0.04", "P -1.59 1.21 -0.04", "P 0.00 -1.14 -1.70", "P 0.00 -1.14 1.71", "In 1.48 2.68 2.03", "In -1.47 2.68 2.03", "In 1.36 2.85 -2.06", "In -1.36 2.86 -2.06", "In 3.85 0.10 0.01", "In -3.85 0.10 0.01", "In -2.00 -2.67 -2.00", "In 2.00 -2.67 -2.00", "In 2.00 -2.67 2.01", "In -2.00 -2.67 2.01", "In 0.00 0.02 -4.02", "In 0.00 -0.04 4.05"]}, "in_the_perfect_crystal": {"nearest_atoms": "4 P at 2.09 Å", "ang_off_its_site": 0.0, "host_atoms_that_moved_over_0.3_bonds": 0, "Lowdin_charge_e": -0.35, "moment_added_to_the_cell_muB": 0.0, "relaxation_volume_from_the_cell's_pressure_ang3": -37.3, "atoms": ["B 0.00 0.00 0.00", "P 0.00 2.09 0.00", "P -1.97 -0.70 0.00", "P 0.98 -0.70 1.71", "P 0.98 -0.70 -1.71", "In -1.16 3.27 2.02", "In -3.47 0.00 2.02", "In -1.16 3.27 -2.02", "In -3.47 0.00 -2.02", "In 2.33 3.28 0.00", "In 3.49 0.01 2.01", "In -2.31 -3.29 0.00", "In 1.16 -3.29 2.01", "In 1.16 -3.29 -2.01", "In 3.49 0.01 -2.01", "In -0.01 0.00 4.04", "In -0.01 0.00 -4.04"]}}, "notes_on_the_results": {"doubts": ["So whatever happens over about 5 Å from a core may owe more to the cell than to a lone dislocation."]}, "run_times": ["r²SCAN relaxation of the host alone in the dipole's cell, with a search for lower electronic states, in our DFT code (560 atoms): 52 s on one H200.", "a search of a defect's sites and shapes, with the learned potential PET-MAD, 2 runs (560 to 576 atoms): 118 to 283 s each on 16 vCPUs (AMD EPYC 9755, Intel Xeon).", "r²SCAN relaxation of the defect in the dipole's cell, with a search for lower electronic states, in our DFT code, 19 runs (560 atoms): 46 to 132 s each on one H100.", "relaxations with a learned potential, and not DFT, 8 runs (560 to 576 atoms): 3 to 9 s each on one shared H100.", "r²SCAN relaxation of the host after the guest has left, in the dipole's cell, with a search for lower electronic states, in our DFT code, 3 runs (560 atoms): 49 to 94 s each on one H100.", "HSE06 single point of the defect in the dipole's cell, with a search for lower electronic states, in our DFT code, 4 runs (560 atoms): 114 to 121 s each on one H100.", "HSE06 single point of the host alone in the dipole's cell, with a search for lower electronic states, in our DFT code (560 atoms): 99 s on one H200.", "r²SCAN relaxation of carriers that the clean core traps, in the dipole's cell, with a search for lower electronic states, in our DFT code (560 atoms): 52 s on one H200.", "HSE06 single point of carriers that the clean core traps, in the dipole's cell, with a search for lower electronic states, in our DFT code (560 atoms): 107 s on one H100.", "r²SCAN relaxation of carriers that the clean core traps, in the dipole's cell, with a search for lower electronic states, in our DFT code (560 atoms): 63 s on one H100.", "dielectric-dependent r²SCAN hybrid single point of the defect in the dipole's cell, with a search for lower electronic states, in our DFT code (560 atoms): 159 s on one H100.", "dielectric-dependent r²SCAN hybrid single point of the host alone in the dipole's cell, with a search for lower electronic states, in our DFT code (560 atoms): 132 s on one H200.", "r²SCAN relaxation of the host alone in the perfect supercell, with a search for lower electronic states, in our DFT code (576 atoms): 46 s on one H100.", "r²SCAN relaxation of the defect in the perfect supercell, with a search for lower electronic states, in our DFT code (576 atoms): 49 s on one H100.", "r²SCAN relaxation of the defect in the perfect supercell, with a search for lower electronic states, in our DFT code, 3 runs (576 atoms): 51 to 69 s each on one H200.", "HSE06 single point of the defect in the perfect supercell, with a search for lower electronic states, in our DFT code (576 atoms): 106 s on one H200.", "HSE06 single point of the host alone in the perfect supercell, with a search for lower electronic states, in our DFT code (576 atoms): 111 s on one H200.", "dielectric-dependent r²SCAN hybrid single point of the defect in the perfect supercell, with a search for lower electronic states, in our DFT code (576 atoms): 152 s on one H200.", "dielectric-dependent r²SCAN hybrid single point of the host alone in the perfect supercell, with a search for lower electronic states, in our DFT code (576 atoms): 148 s on one H200."]}